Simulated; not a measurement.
{"formula": "FeInF6", "space_group": "P-31c", "property": "refractive index and optical absorption", "method": {"name": "r²SCAN+U by independent particles, moved to HSE06's gap, without excitons, local fields, phonons or spin–orbit coupling", "program": "dft", "known_error": "We have no test on magnets, and in our tests on 54 other crystals with direct gaps over 1.2 eV, it missed the refractive index measured below the gap by 3% on average."}, "notes": ["In a magnet one shift for all transitions is crude, and those within an ion's own shell, which colour many such crystals, are missing.", "Spin–orbit coupling, which is left out, may change the gap and this spectrum.", "The onsets share the error of HSE06's gap. In our tests on 44 magnetic insulators of 3d metals, HSE06 missed the measured gap, mostly an edge of absorption, by 0.7 eV on average, and was usually too wide.", "Coordinates of k are in the reciprocal axes of the conventional cell.", "The remaining notes are on the crystal's structure and ground state.", "In our tests on five chlorides and bromides, the gap in r²SCAN with a U was up to 1.5 eV too narrow. We have tested no fluoride, whose gap may be several eV too narrow.", "r²SCAN+U can choose the wrong magnetic order, or give one to a crystal that really has none."], "structure": {"cell": {"a": 5.055, "c": 9.48}, "sites": [["Fe", "2c", "1/3", "2/3", 0.25], ["In", "2b", 0, 0, 0], ["F", "12i", 0.0331, 0.3484, 0.1292]], "relaxed_in": "r²SCAN+U (U = 2.5 eV on Fe)", "starting_structure": "a calculated one from the Alexandria database"}, "values": {"refractive_index_at_long_wavelengths": 1.53, "electronic_permittivity": 2.35, "refractive_index_at_589_nm": 1.55, "refractive_index_at_589_nm_by_polarisation": {"across c": 1.54, "along c": 1.56}, "birefringence_at_long_wavelengths": 0.016, "birefringence_at_589_nm": 0.017, "abbe_number": 48, "onset_of_direct_absorption_at_1_per_μm_eV": 5.44, "onset_above_band_gap_eV": 0.04, "onset_of_direct_absorption_at_10_per_μm_eV": 6.1, "direct_absorption_at_589_nm_per_μm": 0, "efficiency_of_an_ideal_solar_cell_0.5_μm_thick_by_direct_absorption_percent": 0.0}, "ground_state": {"method": "r²SCAN+U", "program": "dft", "energy_above_hull_meV_per_atom": 13, "magnetic_order": "antiferromagnetic"}, "notes_on_the_results": {"notes": ["Every transition is moved up by 1.30 eV, which makes the least direct gap 5.40 eV, as in HSE06. That is also its band gap, to within 0.02 eV.", "The transition across r²SCAN+U's least direct gap, at a point near k = (0.34, 0.32, 0.04), is forbidden or nearly so: its Kane energy 2|p|²/m is under 0.01 eV. No transition at that point up to 3.0 eV higher has a mean Kane energy of 1 eV.", "The polarisations' onsets lie close together: their spread, from where one reaches 1 per μm to where all do, is 0.03 eV.", "Up to 12 eV, the mean ε₂, smoothed by 0.1 eV, has peaks of 1.8 at 6.4 eV, 1.6 at 7.3 eV and 2.0 at 9.0 eV."]}, "run_times": {"this_property": ["HSE06 single point with band energies (16 atoms, 32 k-points, bands at 4 k-points, spin-polarised): 53 s on 16 vCPUs (AMD EPYC).", "r²SCAN+U single point with independent-particle optics (16 atoms, 256 k-points, 128 bands, k·p interpolation between the k-points, spin-polarised): 46 s on 16 vCPUs (AMD EPYC).", "r²SCAN+U single point with independent-particle optics (16 atoms, 256 k-points, 1 k-point for the optics, 38 empty bands, spin-polarised): 32 s on 16 vCPUs (AMD EPYC).", "Together these used 35 vCPU-minutes."]}}